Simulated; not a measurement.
{"formula": "Cs2LiCo(CN)6", "space_group": "Fm-3m", "property": "surface energy and band edges", "of": {"face": "(3 3 1)", "terminations": ["2 N, with 2 C at 0.80 Å, N at 1.39 Å, Cs at 1.49 Å, C at 1.66 Å and Co at 2.09 Å beneath it as cut", "2 N, with 2 C at 0.80 Å, Li at 0.89 Å, N at 1.39 Å, Cs at 1.49 Å, C at 1.66 Å and Co at 2.09 Å beneath it as cut"]}, "method": {"name": "r²SCAN on a slab", "program": "dft"}, "notes": ["The cut isn't flat, but goes round some atoms.", "The cut breaks 15.1 Cs–C (3.77 Å), 15.1 Cs–N (3.72 Å) and 5.9 Li–N (2.20 Å) bonds per nm², for the two new faces together.", "The slab's two sides differ, so its energy and stress are their means, and any pair of numbers is in the order of the terminations.", "The slab is bare and stoichiometric. A learned potential (PET-OMat) chose its cut.", "The remaining notes are on the crystal's structure and ground state.", "The gap in r²SCAN is typically 20 to 30% too narrow, by our tests.", "r²SCAN puts the magnetic metals Cr, Fe and Co too low in energy beside many of their compounds, so this crystal's energy above the hull may be too high."], "caution": "Some of these results are doubtful; see the notes after them.", "values": {"mean_surface_energy_J_per_m2": null, "ionisation_energy_eV": null, "electron_affinity_eV": null}, "structure": {"cell": {"a": 10.463}, "sites": [["Cs", "8c", 0.25, 0.25, 0.25], ["Li", "4a", 0, 0, 0], ["Co", "4b", 0.5, 0.5, 0.5], ["C", "24e", 0.3213, 0, 0], ["N", "24e", 0.2103, 0, 0]], "relaxed_in": "r²SCAN", "starting_structure": "a calculated one from the Materials Project", "slab": {"atoms": 128, "thickness_A": 19.2, "surface_cell": {"a": 7.4, "b": 16.54, "gamma": 77.1}}}, "ground_state": {"method": "r²SCAN", "program": "dft", "energy_above_hull_meV_per_atom": 49, "magnetic_order": "none"}, "notes_on_the_results": {"notes": ["As cut, the slab has an electric field inside, from a polar cut or from charge that passes between its sides, and it wasn't relaxed. Another termination of this face needn't have one. Such a field tilts a slab's levels, and makes its energy depend on its thickness. So its figures are unreliable, and none is given as a value."], "on_the_method": {"known_error": "None applies, since it gives no value."}}, "run_times": {"this_property": ["The learned potential PET-OMat, first guess at the structure, which DFT may not use (16 atoms): 10 s on 4 vCPUs (AMD EPYC).", "The learned potential PET-OMat, screening and relaxations of candidate slabs, 5 runs: from 3.3 min to 15 min (both of those: at most 128 atoms, 1 face) on 16 vCPUs, summing to 41 min.", "r²SCAN relaxation in a fixed cell, 3 runs (6 k-points, cell with vacuum): from 21 s (48 atoms, 5 steps) to 37 s (64 atoms, 5 steps) on 16 vCPUs (AMD EPYC), summing to 92 s.", "r²SCAN single point, 7 runs: from 17 s (48 atoms, 6 k-points, cell with vacuum) to 6.2 min (96 atoms, 64 k-points, cell with vacuum) on 16 vCPUs (AMD EPYC), summing to 12 min.", "r²SCAN single point, 5 runs: from 12 s (16 atoms, 42 k-points) to 39 s (48 atoms, 4 k-points, cell with vacuum) on 4 vCPUs (AMD EPYC), summing to 1.8 min.", "r²SCAN single point with band energies (80 atoms, 6 k-points, bands at 14 k-points, cell with vacuum): 45 s on 16 vCPUs (AMD EPYC).", "r²SCAN single point with band energies, 2 runs (16 atoms, bands at 1 k-point): 5 s (16 k-points) and 6 s (3×3×3 k-mesh) on 4 vCPUs (AMD EPYC).", "HSE06 single point with band energies (16 atoms, 16 k-points, bands at 1 k-point): 8 s on 16 vCPUs (AMD EPYC).", "HSE06 single point (48 atoms, 4 k-points, cell with vacuum): 69 s on 16 vCPUs (AMD EPYC).", "Together these used 15 vCPU-hours.", "These runs were for 4 cuts of its faces together."]}}